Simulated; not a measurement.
{"property": "XPS core-level shifts at a defect", "host": "β-Si₃N₄", "formula": "Si3N4", "space_group": "P6_3/m", "defect": "Ge on a site of Si", "symbol": "Ge_Si(0)", "charge": 0, "series": ["Core-level shifts of the host's atoms around a guest on a site of Si in β-Si₃N₄"], "method": "Every value is calculated by DFT, and not measured, in the plane-wave PAW program VASP 6.6.1. The cell has 168 sites, on a lattice from r²SCAN in our DFT code, with one mean-value k-point, a cutoff of 410 eV, a finer grid for the density than usual and the PAW files Ge_d_GW, N and Si_GW. The start is the lowest state of this charge in an earlier search of many sites, shapes and spins, in r²SCAN and HSE06. Its relaxation is in the meta-GGA r²SCAN, as a closed shell. That state's bonds, charges and core levels are used to choose at most three atoms, within 5.5 Å of the defect. On that structure, r²SCAN, the screened hybrid HSE06 and the GGA PBEsol give each one's binding energy as the difference of two total energies (ΔSCF), without and with a whole core hole. Its electron leaves the cell, the valence electrons relax, and the atoms and the other core electrons are held. The hole has no spin, and there is no spin–orbit coupling. Such an energy holds a constant of the PAW file, so only its shift is given, from a reference in the same supercell. Our own code aligns each cell with the perfect one by its far atoms' core levels, and takes out the potential of a charged defect's images, as Kumagai and Oba's point charges (Phys. Rev. B 89, 195205) in the crystal's calculated static permittivity. Bader charges are from critic2, with the smooth valence density summed in the whole density's basins, so they can differ from all-electron ones. The warm-ups start from neutral atoms' density, which in a charged cell draws a harmless warning from VASP's mixer (BRMIX).", "definitions": "A positive shift is to a higher binding energy. It's that between two peaks of one sample, with one Fermi level, in the limit of few defects. A defect that moves the Fermi level also moves all the peaks together, which isn't counted. A charged defect's own potential is counted, with no screening by free carriers or by a nearby defect of the other sign. The initial-state part is from the Kohn–Sham core level in the ground state, and the screening part is the rest, which is negative where the electrons screen the hole better than at the reference. The final state is the one that an SCF with a closed shell reached, and there are no satellites, widths or intensities. Few atoms lie beside a dilute defect, so a shift doesn't show that its peak could be seen. A small v is a vacancy.", "lab_check": "This method missed its lab check, whose mark was a mean miss of 25%. On 36 shifts of a host's atom with one or two known bonds changed, r²SCAN's mean miss was 0.63 eV, or 56% of the measured shifts' mean size (59% in HSE06 and 52% in PBEsol). Of the 34 that were measured at 0.3 eV or more, it gave 33 the right sign and 1 almost no shift, but it gave the smaller shift of Si–H in silicon the wrong sign. All are lines of O, C, Si, Ge or As, so no metal's line was checked, and none was measured at a lone defect in a bulk crystal. They are of the same bond at a surface, at an interface or in a film, where its strain, screening and charge differ. Our shift was too large in 13 of the 14 where our defect was charged (mostly O–H), and too small in 15 of the 22 where it was neutral. On 6 shifts between two forms of a guest, mostly in heavily doped or implanted samples, r²SCAN's mean miss was 2.55 eV (89%), with every sign right. Most of that miss is from two shifts in SiO₂ between forms of opposite charge, which it made about 2.5 times too large.", "known_error": "In our tests in r²SCAN, a cell about twice as large moved 35 shifts at 16 charged defects by a mean 0.02 eV (1.5% of their mean size) and at most 0.08, and 12 shifts at 6 neutral ones by a mean 0.04 eV (6%) and at most 0.15, at a deep defect in silicon. A cutoff of 600 eV with harder PAW files for the light elements moved 20 shifts by a mean 0.01 eV (0.7%). Like atoms' core levels in the perfect cells differ by up to 0.04 eV, and mostly by under 0.01, so a shift of under 0.1 eV means little. Searching 61 defects again, with three times the random moves, found a lower state at 7 of their 183 stable charges (4%).", "notes": ["Ge's own line isn't given, as this defect is the reference for Ge's other forms in this crystal.", "In our tests on a few gas molecules, the frozen core of this PAW file for Si made Si 2p shifts about 10% larger than all-electron ΔSCF's in PySCF with bonds to F or Cl, and about 20% with bonds to O."], "lines": [{"line": "N 1s", "atom": "N3", "which": "the N whose bonds the defect changes most, or one of several such, which is on or near a site of its own, 1.8 Å from the nearest part of the defect", "neighbours_in_r²SCAN": "2 Si at 1.72 Å and 1 Ge at 1.82 Å", "Bader_charge_in_r²SCAN_e": -2.1, "against": "the line of N on the same kind of site in the perfect crystal", "shift_eV": {"r²SCAN": -0.02, "HSE06": -0.01, "PBEsol": -0.01}, "shift_from_the_mean_line_of_all_its_sites_eV": {"r²SCAN": 0.08, "HSE06": 0.09, "PBEsol": 0.09}, "agreement_between_methods": "The three methods agree that it's within 0.1 eV of zero. They span 0.01 eV.", "parts_in_r²SCAN_eV": {"initial_state": 0.14, "screening": -0.16}, "alignment_and_images_included_in_r²SCAN_eV": -0.01, "reference_sites_in_r²SCAN": [{"is_this_atom's": true, "share": 0.75, "neighbours": "3 Si at 1.73 to 1.74 Å", "Bader_charge_e": -2.33, "shift_from_the_mean_eV": 0.1}, {"share": 0.25, "neighbours": "3 Si at 1.73 Å", "Bader_charge_e": -2.33, "shift_from_the_mean_eV": -0.3}]}, {"line": "Si 2p", "atom": "Si14", "which": "of the Si at and around the defect, the one with the largest initial-state shift, which is on or near a site of its own, 3.1 Å from the nearest part of the defect", "neighbours_in_r²SCAN": "4 N at 1.72 to 1.74 Å", "Bader_charge_in_r²SCAN_e": 3.11, "against": "the line of Si in the perfect crystal", "shift_eV": {"r²SCAN": -0.06, "HSE06": -0.06, "PBEsol": -0.06}, "agreement_between_methods": "The three methods agree that it's within 0.1 eV of zero. They span 0.00 eV.", "parts_in_r²SCAN_eV": {"initial_state": -0.05, "screening": -0.01}, "alignment_and_images_included_in_r²SCAN_eV": -0.01, "reference_sites_in_r²SCAN": [{"neighbours": "4 N at 1.73 to 1.74 Å", "Bader_charge_e": 3.11}]}], "structure_in_r²SCAN": {"shape": "One Ge lies on a 4-fold site of Si, with 4 N at 1.82 Å.", "largest_force_eV_per_Å": 0.03, "triplet_above_the_closed_shell_at_this_structure_and_k_point_eV": 5.27, "nearest_and_most_shifted_atoms": {"columns": "atom, x, y and z (Å from the defect's middle), Bader charge (e), and initial-state shift (eV; N 1s and Si 2p) from its own site in the perfect crystal, or for one of the defect's own atoms from its reference", "rows": ["Ge1 0.000 0.000 0.000 +2.19 –", "N2 1.682 0.692 0.000 -2.10 +0.14", "N3 -0.874 0.452 1.535 -2.10 +0.14", "N4 -0.874 0.452 -1.535 -2.10 +0.14", "N5 0.201 -1.814 0.000 -2.12 +0.08", "Si6 0.001 -0.025 -2.937 +3.11 -0.05", "Si7 0.001 -0.025 2.937 +3.11 -0.05", "Si8 1.829 2.400 0.001 +3.11 -0.04", "Si9 3.015 -0.389 -0.001 +3.11 -0.05", "N10 0.220 3.058 0.001 -2.33 +0.10", "Si11 -2.444 1.152 1.469 +3.11 -0.03", "Si12 -2.444 1.152 -1.470 +3.11 -0.04", "Si13 0.221 -2.717 1.464 +3.11 -0.05", "Si14 0.222 -2.718 -1.465 +3.11 -0.05", "N15 -3.221 0.639 -0.001 -2.33 +0.06", "N16 1.594 0.654 -2.905 -2.33 +0.05", "N17 1.594 0.654 2.905 -2.33 +0.06"]}, "primitive_cell_Å": ["0.0000 0.0000 -2.9061", "3.8027 -6.5865 0.0000", "-7.6055 0.0000 0.0000"], "supercell_matrix": [[0, 2, 1], [0, 1, -1], [-4, -1, 0]], "nearest_image_Å": 13.2}, "run_times": ["r²SCAN relaxation in VASP, with core levels and a triplet's single point (168 atoms): 635 s on 16 vCPUs (AMD EPYC).", "r²SCAN relaxation of the perfect cell in VASP, with core levels (168 atoms): 312 s on 16 vCPUs (AMD EPYC).", "r²SCAN single point in VASP, and its Bader charges in critic2, 2 runs (168 atoms): 423 to 428 s each on 16 vCPUs (AMD EPYC).", "r²SCAN single points without a core hole and with each, in VASP, from a semilocal warm-up, 3 runs (168 atoms): 324 to 752 s each on 16 vCPUs (Intel Xeon).", "HSE06 single point without a core hole, in VASP, from a semilocal warm-up, 2 runs (168 atoms): 697 to 884 s each on 16 vCPUs (AMD EPYC, Intel Xeon).", "HSE06 single point with a core hole, in VASP, from a semilocal warm-up, 5 runs (168 atoms): 630 to 1,192 s each on 16 vCPUs (AMD EPYC, Intel Xeon).", "PBEsol single points without a core hole and with each, in VASP, from a semilocal warm-up, 3 runs (168 atoms): 313 to 483 s each on 16 vCPUs (AMD EPYC, Intel Xeon).", "PBEsol single point without a core hole, in VASP, from a semilocal warm-up (168 atoms): 283 s on 16 vCPUs (AMD EPYC)."]}